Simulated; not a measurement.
{"property": "core-level binding energies and their shifts (XPS)", "surface": "bare Ge(100), with buckled dimers (p(2×2))", "species": "HCOOH (formic acid), adsorbed whole. 1 of its O is bonded to 1 Ge of the surface.", "structure_from": "r²SCAN+rVV10 in our DFT code relaxed it, after a search with a learned potential. It's the lowest structure found in which the adsorbate stays whole, and its reactions, which may lead lower, weren't searched for. In that functional it lies at -0.89 eV from the clean slab and the free adsorbate.", "series": ["Core levels after adsorption of the carboxylic acids, RCOOH, on bare Ge(100), with buckled dimers (p(2×2)), changing the group R", "Core levels after adsorption of HCOOH on the bare (100) faces of group IV, changing the crystal", "Core levels after adsorption of HCOOH on Ge(100), changing how the surface is ended"], "slab": "The slab was cut from the bulk crystal, with 7 atomic layers and an H-capped back. The lowest 2 layers and their H are held. Here its cell has 56 Ge, 18 H, 2 O and C in all, on 1.28 nm², which makes 0.78 of the added species per nm². The p(2×2) buckling stands in for the real face's closely related c(4×2).", "definition": "A binding energy is the energy that takes one electron out of that atom's core shell, with the other electrons relaxed and the nuclei held, as in the main line of an X-ray photoelectron spectrum (XPS). It counts from the clean face's vacuum level, with the substrate's own lines held where they are on the clean face, as spectra are aligned in practice. A measured spectrum counts from the sample's Fermi level, and so lies several eV lower, so it's the distances between the lines here, the substrate's included, that compare with one. A shift is this line less the other, so that a positive one is a higher binding energy. Its initial-state part is the change in the depth of the shell's Kohn–Sham level without a hole, and its final-state part is the rest, which is negative where the hole is better screened. Satellites, multiplets and vibrations are left out.", "method": "Plane-wave PAW DFT in VASP 6.6.1, in r²SCAN, HSE06 and PBEsol, all on that one structure, with a cutoff of 450 eV, real-space projectors, Gaussian smearing of 0.05 eV, a shifted 2×2 mesh, and the Coulomb kernel cut off across the vacuum. The PAW files are Ge_d, H, O and C. Each energy is the difference of two self-consistent total energies, with and without the hole (ΔSCF). The hole is spherical and has no spin, and the rest of the core is frozen. The runs have no spin. The electron leaves the slab. Our own classical correction turns the thin slab, with a hole in every cell, into a thick solid with one hole. It treats the hole as a charge in a layered dielectric (after Komsa and Pasquarello, Phys. Rev. Lett. 110, 095505, 2013), whose permittivity is the slab's own answer to a field in r²SCAN. With a hole the bands' fillings are held, with few or no empty bands, so VASP's warnings of too few bands and of their order are expected. The energy is minimised until a step gains under 3 meV, or for at most 16 steps (twice, if those still gain over 30), in PBEsol from the ground state's orbitals, and then in each other functional from the last one's. That aims at the state which grows out of the ground state, though where the hole pulls an empty level down, electrons can drift into it. Ge's 3d shell is in the valence, so a hole in its 3p shell stands in for one in 3d. HSE06 took one point of that mesh, plus r²SCAN's change from there to the whole mesh. Charges are Bader's, from critic2, and count the hole's own. They're only a rough guide to a shift, since a hole makes its atom's basin swell, and the border between two atoms of one element moves easily. So a species' gain of Bader electrons overstates what the hole draws from the slab, most of all where its atom is bonded to the surface. A bond here is a distance within about 0.4 Å of the sum of two covalent radii.", "scale": "The calculation gives only differences, so each functional is made to match one measured line of each element, which no shift depends on: O 1s at 539.9 eV in H2O gas (as given by Ozaki et al., 2016); C 1s at 290.84 eV in CH4 gas (as given by Wang and Chong, 2025); Ge 3d5/2 at 36.85 eV in GeH4 gas (our estimate from the unresolved doublet's 36.9 eV in Perry and Jolly, 1973, on a later calibration).", "known_errors": "Our lab check was on bare and ended faces of Si, Ge, diamond and SiC, small organic molecules on Si and Ge, and bare III–V faces. r²SCAN missed 31 measured shifts between two lines of one element in one sample by 0.12 eV on average, or 25% of their mean size (HSE06 by 0.12 eV and PBEsol by 0.14 eV), and by 0.6 at most, and had the right sign in 24 of the 25 of 0.2 eV or more. It missed 6 distances between lines of unlike elements by 0.17 eV on average, or 0.06% (HSE06 by 0.16 eV and PBEsol by 0.24 eV), and by 0.3 at most. In a change of those from one species or surface to another it missed by 0.23 eV, or 25% of the changes' mean size. That met our own marks. On the molecules by which we chose the PAW files, r²SCAN's shifts differed on average from those of all-electron PySCF, whose whole core relaxes, by 0.03 eV for O (2%; 8 molecules; 0.05 eV in the final-state part alone), 0.05 eV for C (1%; 10 molecules; 0.03 eV in the final-state part alone) and 0.04 eV for Ge (1%; 5 molecules; 0.10 eV in the final-state part alone). In tests on a few insulators and semiconductors, a line moved by 0.03 eV on average and 0.16 at most with the holes twice as far apart, at the same coverage (21 holes, in PBEsol); by 0.03 eV on average and 0.10 at most with a thicker slab (9 holes, in PBEsol); by 0.01 eV on average and 0.08 at most with a finer k-mesh (15 holes, in PBEsol); by 0.03 eV on average and 0.13 at most with a cutoff of 600 eV and exact projectors (9 holes, in r²SCAN). No shift of a surface species from a free molecule was checked against measurements, and such a one also has the error of the face's vacuum level. The lines are for this coverage, and include the field of the species in the other cells. In three PBEsol tests outside metals, a quarter of the coverage moved a line by 0.14 to 0.37 eV, or 14 to 27% of the species' change to the vacuum level. A line also depends on its structure: bonds 0.02 Å shorter moved one molecule's Hf 4f by 0.22 eV.", "substrate": {"about": "Its own lines are of a hole on one atom near the clean slab's middle, which is only 4 Å under its outermost atoms, moved by their initial-state shifts to the mean of that element's atoms there.", "binding_energy_eV": {"Ge 3d5/2": {"r²SCAN": 33.8, "HSE06": 33.82, "PBEsol": 33.82}}, "standard_deviation_of_those_atoms'_levels_in_r²SCAN_eV": {"Ge": 0.07}, "electronic_permittivity_in_the_slab's_middle_in_r²SCAN": 15.7, "change_of_the_vacuum_level_from_the_clean_face's_in_r²SCAN_eV": -0.04}, "lines": [{"line": "O 1s", "atom": "O1", "which_is": "O in HCOOH, bonded to C, and to Ge of the surface", "atoms_like_it_with_itself": 1, "bond_lengths_ang": {"C": [1.23], "surface Ge": [2.09]}, "height_over_the_clean_face's_outermost_heavy_atom_ang": 1.2, "doubt": "Its energy was slow to settle, probably as electrons drifted into a level that the hole pulls down. So every functional's value may include some or all of that transfer, and a measured line may be split, or lie higher. ", "binding_energy_eV": {"r²SCAN": 538.0, "HSE06": 537.94, "PBEsol": 537.97}, "shifts": [{"from": "free HCOOH's O bonded to C", "eV": {"r²SCAN": -0.88, "HSE06": -0.93, "PBEsol": -0.99}, "initial-state_part_in_r²SCAN_eV": 2.04, "final-state_part_in_r²SCAN_eV": -2.92}], "in_r²SCAN": {"bader_charge_without_and_with_the_hole_e": [-1.18, -0.71], "species'_gain_of_bader_electrons_with_the_hole": 0.3, "correction_for_the_hole's_images_already_included_eV": 2.41}}, {"line": "C 1s", "atom": "C2", "which_is": "C in HCOOH, bonded to H and 2 O", "atoms_like_it_with_itself": 1, "bond_lengths_ang": {"H": [1.1], "O": [1.23, 1.29]}, "height_over_the_clean_face's_outermost_heavy_atom_ang": 1.0, "doubt": "Its energy was slow to settle, probably as electrons drifted into a level that the hole pulls down. So every functional's value may include some or all of that transfer, and a measured line may be split, or lie higher. ", "binding_energy_eV": {"r²SCAN": 293.28, "HSE06": 293.6, "PBEsol": 293.13}, "shifts": [{"from": "free HCOOH's C bonded to H and 2 O", "eV": {"r²SCAN": -2.44, "HSE06": -2.31, "PBEsol": -2.46}, "initial-state_part_in_r²SCAN_eV": 1.55, "final-state_part_in_r²SCAN_eV": -3.99}], "in_r²SCAN": {"bader_charge_without_and_with_the_hole_e": [1.62, 0.41], "species'_gain_of_bader_electrons_with_the_hole": 0.73, "correction_for_the_hole's_images_already_included_eV": 2.2}}, {"line": "O 1s", "atom": "O3", "which_is": "O in HCOOH, bonded to H and C", "atoms_like_it_with_itself": 1, "bond_lengths_ang": {"H": [1.01], "C": [1.29]}, "height_over_the_clean_face's_outermost_heavy_atom_ang": 2.0, "doubt": "Its energy was slow to settle, probably as electrons drifted into a level that the hole pulls down. So every functional's value may include some or all of that transfer, and a measured line may be split, or lie higher. ", "binding_energy_eV": {"r²SCAN": 539.02, "HSE06": 538.98, "PBEsol": 538.94}, "shifts": [{"from": "free HCOOH's O bonded to H and C", "eV": {"r²SCAN": -1.73, "HSE06": -1.77, "PBEsol": -1.83}, "initial-state_part_in_r²SCAN_eV": 1.14, "final-state_part_in_r²SCAN_eV": -2.87}], "in_r²SCAN": {"bader_charge_without_and_with_the_hole_e": [-1.19, -0.73], "species'_gain_of_bader_electrons_with_the_hole": 0.41, "correction_for_the_hole's_images_already_included_eV": 2.46}}, {"line": "Ge 3d5/2", "atom": "Ge4", "which_is": "surface Ge bonded to 3 Ge, and to O of the species", "atoms_like_it_with_itself": 1, "bond_lengths_ang": {"Ge": [2.47, 2.47, 2.57], "species O": [2.09]}, "height_over_the_clean_face's_outermost_heavy_atom_ang": -0.6, "binding_energy_eV": {"r²SCAN": 34.29, "HSE06": 34.37, "PBEsol": 34.27}, "shifts": [{"from": "the substrate's own line", "eV": {"r²SCAN": 0.49, "HSE06": 0.55, "PBEsol": 0.44}, "initial-state_part_in_r²SCAN_eV": 0.34, "final-state_part_in_r²SCAN_eV": 0.15}], "in_r²SCAN": {"bader_charge_without_and_with_the_hole_e": [0.3, 0.11], "correction_for_the_hole's_images_already_included_eV": 2.15}}], "agreement_of_the_functionals": {"shifts_whose_sign_they_agree_on": 4, "shifts_whose_sign_they_disagree_on": 0, "their_mean_span": "0.11 eV, or 8% of the shifts' mean size"}, "clean_face's_top_atoms'_binding_energies_in_r²SCAN_eV": ["Ge bonded to 3 Ge, 0.0 Å deep: 33.29", "Ge bonded to 4 Ge, 1.6 Å deep: 33.65", "Ge bonded to 3 Ge, 0.8 Å deep: 33.86"], "structure": {"about": "In Å, with z along the outward normal. The atoms with lines are numbered, and the rest of the species and the slab's nearest atoms follow.", "cell_ang": [[11.313, 0.0, 0.0], [0.0, 11.313, 0.0], [0.0, 0.0, 22.0]], "atoms": ["O1 0.00 0.00 0.00", "C2 -0.87 0.86 -0.16", "O3 -1.46 1.43 0.84", "Ge4 0.77 -0.76 -1.79", "H -2.12 2.09 0.47", "H -1.19 1.18 -1.16", "Ge -3.20 3.21 -1.25", "Ge -1.28 -1.69 -2.80", "Ge 1.70 1.29 -2.80", "Ge 2.52 -2.51 -1.10", "Ge -4.11 1.44 -2.79", "Ge -1.43 4.12 -2.79", "Ge 2.96 -0.11 -4.37", "Ge 0.12 -2.95 -4.37", "Ge -2.69 -0.12 -4.11", "Ge 0.13 2.70 -4.11"]}, "run_times": ["the ground state of a slab in VASP, in PBEsol and then r²SCAN, with its answer to a field (77 atoms): 1,033 s on 16 vCPUs (Intel Xeon).", "the ground state of a slab in VASP, in PBEsol and then r²SCAN and then HSE06 (77 atoms): 1,420 s on 16 vCPUs (AMD EPYC).", "a core hole of a slab in VASP, in PBEsol and then r²SCAN, 4 runs (77 atoms): 425 to 664 s each on 16 vCPUs (AMD EPYC, Intel Xeon).", "a core hole of a slab in VASP, in PBEsol and then r²SCAN and then HSE06, 4 runs (77 atoms): 1,367 to 1,801 s each on 16 vCPUs (AMD EPYC)."]}